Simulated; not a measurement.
{"formula": "MgPd4Pt2", "space_group": "C2/m", "property": "Bader charges", "method": {"name": "r²SCAN, with Bader's analysis of the density", "program": "our DFT code", "known_error": "In our tests on over 100 crystals, our DFT code's and VASP's mean charges of an element differed by 0.01 e in the median, and by about 0.3 e at most, in perchlorates, where our DFT code's match a calculation with all the electrons."}, "notes": ["Sites are numbered by element in the order of the structure's list, and are given only where an element's atoms differ by 0.05 e or more.", "A Bader charge is not an oxidation state: in a salt it's usually smaller, and in an alloy it also counts how the atoms share the space.", "Our own script averages the atoms' charges, and gives any maximum of the density on a bond between two like atoms of a non-metal or metalloid to those atoms.", "Electrons between the atoms, as in an electride, count as an atom's unless the density has a maximum there.", "The values leave out spin–orbit coupling."], "structure": {"cell": {"a": 8.711, "b": 3.907, "c": 6.286, "beta": 98.99}, "sites": [["Mg", "2a", 0, 0, 0], ["Pd", "4i", 0.2868, 0, 0.8595], ["Pd", "4i", 0.4294, 0, 0.287], ["Pt", "4i", 0.1433, 0, 0.4275]], "relaxed_in": "r²SCAN", "starting_structure": "a calculated one from the Alexandria database"}, "values": {"mean_charges_e": {"Mg": 1.63, "Pd": -0.25, "Pt": -0.31}, "charges_of_unlike_sites_e": {"Pd1": -0.34, "Pd2": -0.16}, "mean_basin_volumes_Å3": {"Mg": 5.2, "Pd": 16.4, "Pt": 17.4}}, "ground_state": {"method": "r²SCAN", "program": "our DFT code", "energy_above_hull_meV_per_atom": 36, "magnetic_order": "none"}, "run_times": {"this_property": ["Our DFT code, r²SCAN single point with Bader charges (7 atoms, 864 k-points): 15 s on 16 vCPUs (AMD EPYC)."]}}